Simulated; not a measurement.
{"formula": "Ta3VO8", "space_group": "Cm", "property": "lattice thermal conductivity", "of": {"temperature_K": 300}, "method": {"name": "harmonic phonons by finite displacements in r²SCAN+U", "program": "Our DFT code for the forces and phonopy 4.13 for the interpolation, with our own scripts for the force constants and sums", "known_error": "In our tests of r²SCAN, 11 of 136 crystals with a measured structure had an imaginary mode, and in 7 crystals whose lowest mode was at 20i to 73i cm⁻¹, VASP's lay within 9 cm⁻¹ of it."}, "notes": ["Its magnetic state has less symmetry than its space group, as has any distortion that comes with it, which can split modes, and where it makes two kinds of one named point, the softer is listed.", "The electrons are smeared by 0.15 eV, which weakens any anomaly that comes from the Fermi surface.", "r²SCAN can invent an imaginary mode in a magnetic metal: in our test it gave a stable ferromagnet (hcp Co) a large one, in two programs.", "The k-points can move a metal's low modes far: in our tests a denser mesh raised one by half in one metal, and made a large imaginary one real in another.", "Wavevectors q are in the reciprocal axes of the conventional cell.", "The values leave out spin–orbit coupling.", "The remaining notes are on the crystal's structure and ground state.", "r²SCAN+U can choose the wrong magnetic order, or give one to a crystal that really has none."], "caution": "Some of these results are doubtful; see the notes after them.", "structure": {"cell": {"a": 12.37, "b": 4.004, "c": 6.695, "beta": 106.72}, "sites": [["Ta", "2a", 0, 0, 0], ["Ta", "2a", 0.1054, 0, 0.5918], ["Ta", "2a", 0.3169, 0, 0.0196], ["V", "2a", 0.4146, 0, 0.6052], ["O", "2a", 0.0642, 0, 0.2916], ["O", "2a", 0.1494, 0, 0.9386], ["O", "2a", 0.2625, 0, 0.673], ["O", "2a", 0.3531, 0, 0.2974], ["O", "2a", 0.4785, 0, 0.9572], ["O", "2a", 0.586, 0, 0.5971], ["O", "2a", 0.8287, 0, 0.9802], ["O", "2a", 0.9556, 0, 0.669]], "relaxed_in": "r²SCAN+U (U = 1 eV on V)", "starting_structure": "a calculated one from the Alexandria database"}, "values": {"conductivity_W_per_m_K": null}, "ground_state": {"method": "r²SCAN+U", "program": "our DFT code", "energy_above_hull_meV_per_atom": 95, "magnetic_order": "antiferromagnetic"}, "notes_on_the_results": {"notes": ["No conductivity was calculated, since the Boltzmann equation needs every phonon to be real.", "The imaginary modes weren't calculated again with more k-points, although too few can make one where the bands are steep.", "There are imaginary modes at 6 of the 8 wavevectors that were calculated. The lowest calculated mode is 183i cm⁻¹ at q = (1/2, 1/2, 1/2). It has 71% of its kinetic energy on Ta and 29% on O. O moves furthest. So the crystal, as calculated, would distort at 0 K, unless zero-point motion prevents it. Heat can make such a structure stable, which harmonic phonons can't show.", "The remaining notes are on the crystal's structure and ground state.", "The crystal comes out as a metal with its U, which suits insulators: a U favours moments, and an order of charges or orbitals that would open a gap can be missed."]}, "run_times": {"this_property": ["Our DFT code, r²SCAN+U single point, 325 runs (spin-polarised): from 55 s (24 atoms, 288 k-points) to 7.7 min (48 atoms, 144 k-points) on 16 vCPUs, summing to 14 h.", "phonopy, phonon spectrum and thermal properties from given force constants (12 atoms): 2 s on 4 vCPUs (AMD EPYC).", "phonopy, phonon density of states from given force constants (12 atoms): 2 s on 4 vCPUs (AMD EPYC).", "Together these used 228 vCPU-hours."]}}